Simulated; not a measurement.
{"formula": "Ti3Co2Ga3", "space_group": "P-62m", "property": "magnetic ground state among collinear orders", "method": {"name": "r²SCAN", "program": "dft", "known_error": "On metals of V to Ni other than oxides and halides in our tests, it told rightly whether a magnet has a net moment or is an antiferromagnet in 82 of 96, made strong magnets' net moments 14% too large on average, and gave moments to 13 of 22 that have no magnetic order. Its competing phases and elements may have used any of our builds. Put on one zero, their energies agreed within 0.13 meV per atom in nine of ten, but about one magnetic run in fifty ended in another state."}, "notes": ["The moments are spins alone, and a site's is that within a sphere whose radius is about 0.4 of its atom's shortest bond.", "r²SCAN puts the magnetic metals Cr, Fe and Co too low in energy beside many of their compounds, so one that has been made can seem unstable, most of all where that element is among its competing phases.", "Plain r²SCAN's moments in the antiferromagnetic metals that we tested were about right where the measured ones are large, but 1 to 2 μB too high where those are about 2 μB or less. Plain r²SCAN also gives moments, small or large, to many metals that have no magnetic order."], "caution": "Some of these results are doubtful; see the notes after them.", "values": {"magnetic_order": "antiferromagnetic", "kind_of_order_is_decided_in_this_method": true, "net_moment_μB_per_formula_unit": 0.0, "site_moments_μB": {"Co": [0.9, -0.9]}, "list_of_orders": [{"order": "the ground state's order (spins opposed in none of the Co–Co pairs at 2.97 Å and all at 3.84 Å)", "energy_meV_per_magnetic_atom": -32}, {"order": "spins opposed in none of the Co–Co pairs at 2.97 Å and 2/3 at 3.84 Å", "energy_meV_per_magnetic_atom": -17.7}, {"order": "spins opposed in none of the Co–Co pairs at 2.97 Å and 1/3 at 3.84 Å (0.7 μB on Co)", "energy_meV_per_magnetic_atom": -8.4}, {"order": "parallel spins (0.5 μB on Co)", "energy_meV_per_magnetic_atom": 0}]}, "structure": {"cell": {"a": 6.646, "c": 2.973}, "sites": [["Ti", "3f", 0.4192, 0, 0], ["Co", "2d", "1/3", "2/3", 0.5], ["Ga", "3g", 0.7652, 0, 0.5]], "relaxed_in": "r²SCAN", "starting_structure": "a calculated one, made by putting other elements into a structure from the Materials Project or the Crystallography Open Database and relaxing it with the learned potential PET-OMat"}, "ground_state": {"method": "r²SCAN", "program": "dft", "energy_above_hull_meV_per_atom": 42}, "notes_on_the_results": {"notes": ["By their coarse meshes of k-points, the list's energies can be several meV off.", "Spins are parallel out to 2.97 Å, and opposed in all of the Co–Co pairs at 3.84 Å and in all at 4.85 Å. The spins form alternating (100) layers, 1.9 to 3.8 Å apart.", "This is the lowest state found from 11 collinear starts. The list's distances and energies, per Co, are from rougher runs with fewer k-points, on the structure relaxed from parallel spins. With the full k-points, and relaxed only where that promised a gain, this state lies 31 meV per Co below parallel spins. Relaxing this order promised next to no gain, so its structure is the one to which the parallel start relaxed. The list leaves out further states, from +24 up."]}}